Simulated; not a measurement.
{"property": "capture of carriers at a defect's level", "host": "β-Si₃N₄", "formula": "Si3N4", "space_group": "P6_3/m", "defect": "Al on a site of Si next to Hf on a site of Si", "symbol": "Al_Si–Hf_Si", "level": "(0/-1)", "series": ["Capture at the levels of Al_Si–Hf_Si in β-Si₃N₄", "Capture at the (0/-1) level of Al_Si in β-Si₃N₄, alone and with a neighbouring defect", "Capture at the (0/-1) level of Hf_Si in β-Si₃N₄, alone and with a neighbouring defect"], "method": "Every value is calculated by DFT, and not measured, in our plane-wave PAW DFT code. Each is under its method's name: the screened hybrid HSE06; DD-r²SCAN, which is r²SCAN with a share of 1/ε∞ = 0.248 of unscreened exact exchange; the middle-range hybrid HISS; or plain r²SCAN, whose gap is too narrow. The cell has 168 sites, on r²SCAN's lattice, with one mean-value k-point and smooth cutoffs centred on 480 eV (HSE06 and HISS) and 510 eV (DD-r²SCAN and r²SCAN). Each charge's start came from a search of many sites, shapes and spins in r²SCAN and HSE06, on an earlier build. HSE06 relaxed those starts. To find two states that a downhill path joins, one charge's structure is then given the other charge and relaxed. Each method relaxed both states at those spins, and followed each along the line through the minima, with closed shells kept unpolarised. Lower electronic states were searched for at both minima's structures, and not at the other points. The points take a looser SCF tolerance than the default, which moved a test's energy by under 0.2 meV. Where the carrier leaves its orbital on the defect, the difference of the two curves is extended as a straight line. Levels have Kumagai and Oba's correction (Phys. Rev. B 89, 195205), and count from that method's own band edges. The ions beyond the cell are added, as a second vibration that a point charge displaces, to the relaxation energies, Huang–Rhys factors, light, barriers and cross-sections. Cross-sections follow Alkauskas, Yan and Van de Walle (Phys. Rev. B 90, 075202), on each method's anharmonic curves. All take HSE06's electron–phonon coupling with the bands within 26 meV of the edge, uncorrected for the cell's charge, and a point charge's Sommerfeld factor at HSE06's harmonic mean mass. That analysis is by our own code. There is no spin–orbit coupling, dispersion term, vibrational entropy or narrowing of the gap by vibrations.", "lab_check": {"result": "This kind missed most of the marks that were set before it was compared with measurements. Only its levels passed. The figures are HSE06's, mostly for Si, Ge and GaN, and no gate oxide or silicon nitride was checked.", "levels": "Passed in HSE06 and DD-r²SCAN, and missed in the other two. 55 of 57 were found, and missed by 0.13 eV on average (10% of the gap), and by up to 0.67. DD-r²SCAN's missed by 0.13, HISS's by 0.18 and r²SCAN's by 0.28. Differences within a host missed by 0.14 eV, which is 90% of their mean size, though those over 0.2 eV had the right sign in 93% of pairs. The only three in oxides (Ga₂O₃ and ZnO) were all about 0.4 eV too shallow (34 to 71% of their depth). HSE06's gaps of GaN and AlN are 8% too narrow, and the other hybrids' 5 to 16% too wide. Oxides' gaps may be further off.", "relaxation_energies": "Missed. 20 were too large by 0.17 eV on average (53% of the measured mean), as an offset and not a factor, and the other hybrids' were larger still. In GaN about 0.07 eV of that comes from how the measured ones are defined. Changes within a host were good to 28%, and those over 0.1 eV had the right sign in 96% of pairs. Ten phonon energies were 37% too low, largely as they leave out the ions beyond the cell.", "light": "Missed. All 16 energies were too low, by 0.45 eV on average (17%; DD-r²SCAN's missed by 12% and HISS's by 11%) and by up to 1.3 in ZnO, though changes over 0.2 eV within a host all had the right sign. Ten widths in GaN were within 11% on average, but their order was unreliable.", "cross_sections": "Missed badly. 30 of 44 got a value. The 16 that release under three times their relaxation energy were off by a median factor of 10, and by up to 10⁵. The other 14 were off by a median factor of about 6,000, and by up to 10¹⁰ or more, nearly all too low, as were all 7 at attractive centres.", "barriers": "Missed. The cross-sections' own had a value for only 11, which missed by 0.02 eV on average, or as much as their size. Of the 16 classical barriers on the curves, 8 were under 0.1 eV, and the rest were 0.12 to 2.3 eV. So a high barrier or a small cross-section here doesn't show that the real capture is slow."}, "known_error": "A random sample, of 69 levels of 25 defects, was repeated in HSE06 in a cell about twice as large, at one k-point. In gaps over 2 eV the levels moved by 0.3% of the gap on average, the relaxation energies by 1.5% of their mean and the barriers by 5% of theirs. In narrower gaps those were 1.3%, 7% and 27%, the last mostly in a few cases. Cross-sections typically moved under twofold, but at worst by over 10⁵ (in Ge). By the later, fuller set of those repeats, about one in nine distances between the minima, and one in seven Huang–Rhys factors, moved by 10% or more. Searching 26 crossings in all coordinates changed their barriers by about 20% of their mean, and lowered 5 by over 0.1 eV. In a small cell, VASP's HSE06 repeated 172 sums of the two relaxation energies to 0.3% of their mean in the wider gaps, and to 0.5% in the narrower. In one more it ended in another electronic state, and was 55% higher. A barrier that rests on an extended curve is rough. Searching 61 defects again, with three times the random moves, found a lower state at 7 of their 183 stable charges (4%).", "definitions": "Q is the mass-weighted distance along the straight line from the higher charge's minimum (x = 0) to the lower's (x = 1). A charge's relaxation energy is its energy at the other's structure above its own minimum. Its phonon energy is from the cell's curvature along Q about that minimum, and its Huang–Rhys factor counts the phonons in its relaxation. A barrier on the curves is the least classical energy at which the two states meet, with the carrier at its band's edge. Tunnelling or a crossing off the line can make a real activation energy far lower, and a repulsive centre's field adds to it. Marcus's is (released − λ)²/4λ, for the mean relaxation energy λ, where the two are within twofold. A capture is inverted if it releases more than the final charge's relaxation energy. Light's energies are vertical ones, between the level and that band's edge. They're given where they lie in the gap and both charges keep the carrier on the defect, and don't show that it glows. A width is at half height, for a Gaussian. It takes one vibration along the line for all those in the cell, and so is narrower than they would give wherever soft and stiff ones both take part. A cross-section is for direct capture by many phonons alone, into one final structure, and is the coefficient over √(3kT/m), with the density-of-states mass. It leaves out capture through excited or hydrogen-like states, other vibrations, Auger capture and light, so a real one can be far larger. The carrier is taken to be in its band, though many oxides trap holes by themselves. A host's atom between the sites, with an empty site beside it, has sometimes just swung aside by about 1 Å, with its bonds whole. A small v is a vacancy.", "notes_with_values_in_HSE06_unless_they_name_another_method": ["Some of these results are doubtful; see the notes after them."], "band_gap_eV": {"HSE06": 5.77, "DD-r²SCAN": 6.95, "HISS": 6.62, "r²SCAN": 4.99}, "level_above_valence_band_eV": {"HSE06": 0.7, "DD-r²SCAN": 1.25, "HISS": 1.12, "r²SCAN": 0.24}, "distance_between_the_minima_u½Å": {"HSE06": 1.25, "DD-r²SCAN": 1.29, "HISS": 1.31, "r²SCAN": 1.02}, "longest_move_of_an_atom_Å": {"HSE06": 0.12, "DD-r²SCAN": 0.12, "HISS": 0.12, "r²SCAN": 0.1}, "part_of_each_relaxation_energy_from_ions_beyond_the_cell_eV": 0.21, "states": [{"charge": 0, "net_spin_μB": 1, "structure_in_HSE06": "One Al lies on a 4-fold site of Si, with 4 N at 1.80 to 1.86 Å. One Hf lies on a 4-fold site of Si, with 5 N at 1.97 to 2.78 Å. Those two atoms are 3.09 Å apart.", "relaxation_is_a_rough_one_from_an_extended_curve_in": "HSE06 and r²SCAN", "relaxation_energy_eV": {"HSE06": 0.67, "DD-r²SCAN": 0.79, "HISS": 0.86, "r²SCAN": 0.51}, "phonon_energy_meV": {"HSE06": 51, "DD-r²SCAN": 55, "HISS": 56, "r²SCAN": 43}, "Huang_Rhys_factor": {"HSE06": 11.0, "DD-r²SCAN": 12.0, "HISS": 13.0, "r²SCAN": 8.8}}, {"charge": -1, "net_spin_μB": 0, "structure_in_HSE06": "One Al lies on a 4-fold site of Si, with 4 N at 1.80 to 1.87 Å. One Hf lies on a 4-fold site of Si, with 5 N at 1.93 to 2.82 Å. Those two atoms are 3.01 Å apart.", "relaxation_energy_eV": {"HSE06": 0.82, "DD-r²SCAN": 0.91, "HISS": 0.96, "r²SCAN": 0.62}, "phonon_energy_meV": {"HSE06": 58, "DD-r²SCAN": 61, "HISS": 62, "r²SCAN": 58}, "Huang_Rhys_factor": {"HSE06": 12.0, "DD-r²SCAN": 13.0, "HISS": 14.0, "r²SCAN": 8.7}}], "electron_capture": {"reaction": "Al_Si–Hf_Si(0) + e⁻ → Al_Si–Hf_Si(-1)", "centre": "neutral", "energy_released_eV": {"HSE06": 5.07, "DD-r²SCAN": 5.7, "HISS": 5.51, "r²SCAN": 4.75}, "barrier_on_the_curves_eV": {"HSE06": "over 2.5", "DD-r²SCAN": "over 2.5", "HISS": "over 2.5", "r²SCAN": "over 2.5"}, "Marcus's_barrier_eV": {"HSE06": "over 2.5", "DD-r²SCAN": "over 2.5", "HISS": "over 2.5", "r²SCAN": "over 2.5"}, "emitted_light_eV": {"HSE06": 4.25, "DD-r²SCAN": 4.79, "HISS": 4.55, "r²SCAN": 4.13}, "its_width_at_0_K_eV": {"HSE06": 0.6, "DD-r²SCAN": 0.62, "HISS": 0.64, "r²SCAN": 0.56}, "absorbed_light_that_frees_the_carrier_eV": {"DD-r²SCAN": 6.49, "HISS": 6.36}, "doubts_on_the_cross_section": "In HSE06 the capture releases over three times its relaxation energy, where one vibration gives far too little, and other routes usually take over. The coupling along the line is very weak, as it is where symmetry forbids it, so other vibrations, or a band just past the edge, may carry the capture.", "direct_multiphonon_cross_section_at_300_K_cm²": {"HSE06": "under 1e-24", "DD-r²SCAN": "under 1e-24", "HISS": "under 1e-24", "r²SCAN": "under 1e-24"}, "in_HSE06": {"coupling_eV_per_u½Å": 0.0006, "coupling_taken_at": "Al_Si–Hf_Si(0)", "Sommerfeld_factor_at_300_K": 1.0}}, "hole_capture": {"reaction": "Al_Si–Hf_Si(-1) + h⁺ → Al_Si–Hf_Si(0)", "centre": "attractive", "energy_released_eV": {"HSE06": 0.7, "DD-r²SCAN": 1.25, "HISS": 1.12, "r²SCAN": 0.24}, "barrier_rests_on_an_extended_curve_in": "HSE06, DD-r²SCAN, HISS and r²SCAN", "barrier_on_the_curves_eV": {"HSE06": 0.0, "DD-r²SCAN": 0.09, "HISS": 0.02, "r²SCAN": 0.04}, "Marcus's_barrier_eV": {"HSE06": 0.0, "DD-r²SCAN": 0.05, "HISS": 0.01, "r²SCAN": 0.05}, "emitted_light_eV": {"DD-r²SCAN": 0.46, "HISS": 0.26}, "absorbed_light_that_frees_the_carrier_eV": {"HSE06": 1.51, "DD-r²SCAN": 2.16, "HISS": 2.08, "r²SCAN": 0.86}, "doubts_on_the_cross_section": "A value over 4.2e-14 cm² passes what s-wave scattering allows at 300 K, so it only shows that the capture is very fast.", "direct_multiphonon_cross_section_at_300_K_cm²": {"HSE06": 1.8e-13, "DD-r²SCAN": 4.5e-14, "HISS": 1.2e-13, "r²SCAN": 4.4e-14}, "its_range_among_the_hybrids_in_decades": 0.6, "in_HSE06": {"coupling_eV_per_u½Å": 0.047, "coupling_taken_at": "Al_Si–Hf_Si(0)", "Sommerfeld_factor_at_300_K": 21.0, "coefficient_at_300_K_cm³_per_s": 2.1e-06, "cross_section_cm²": {"150 K": 3.7e-13, "450 K": 1.1e-13}, "its_activation_energy_near_300_K_eV": -0.03}}, "agreement_between_methods": {"the_level_lies": {"in the gap's lower half": "HSE06, DD-r²SCAN, HISS and r²SCAN"}, "the_lower_barrier_on_the_curves_is": {"the hole's": "HSE06, DD-r²SCAN, HISS and r²SCAN"}, "the_electron's_capture_is": {"inverted": "HSE06, DD-r²SCAN, HISS and r²SCAN"}, "the_hole's_capture_is": {"inverted": "HSE06, DD-r²SCAN and HISS", "not inverted": "r²SCAN"}, "range_of_λ_among_the_hybrids_as_percent_of_its_mean": 20}, "atoms_in_HSE06": {"orbital_that_takes_the_carrier": "By Löwdin's projections at x = 0.5 and one k-point, which can make like atoms differ, it has 52% on N4 (mostly p), 10% on N10 (mostly p) and 10% on N9 (mostly p), and 6% on the half of the atoms that is furthest from the defect.", "bonds_and_near_distances_that_change_most_Å_from_0_to_-1": ["N4–Hf1 2.019 → 1.934", "N4–Al1 1.864 → 1.796", "Si1–N4 1.717 → 1.650", "N3–Hf1 2.784 → 2.816", "Si1–N8 1.705 → 1.732", "Si1–N11 1.719 → 1.742"], "columns": "atom | place at x = 0, in Å from the defect's middle | move to x = 1, in Å | moments at x = 0 and 1, in μB | Bader charges likewise", "nearest_atoms": ["Al1 | -0.54 1.45 0.00 | 0.08 -0.05 0.00 | 0.02 0.00 | 2.51 2.51", "Hf1 | 0.54 -1.45 0.00 | 0.01 0.01 0.00 | 0.02 0.00 | 2.45 2.43", "N1 | -0.51 2.32 1.56 | 0.00 -0.01 0.00 | 0.01 0.00 | -2.40 -2.41", "N2 | -0.52 2.33 -1.57 | 0.00 -0.01 0.00 | 0.01 0.00 | -2.40 -2.41", "N3 | -1.79 0.08 0.00 | -0.02 0.02 0.00 | 0.00 0.00 | -2.39 -2.39", "N4 | 1.07 0.50 0.00 | -0.02 -0.07 0.00 | 0.58 0.00 | -1.70 -2.16", "N5 | -0.23 -2.07 -1.71 | -0.01 0.04 -0.02 | 0.01 0.00 | -2.20 -2.23", "N6 | -0.23 -2.07 1.71 | -0.01 0.04 0.02 | 0.01 0.00 | -2.20 -2.23", "N7 | 2.39 -2.24 0.00 | 0.01 -0.02 0.00 | 0.00 0.00 | -2.21 -2.23", "Si1 | 2.69 1.07 0.01 | -0.09 -0.06 0.00 | 0.04 0.00 | 3.20 3.20", "N8 | 2.46 2.76 0.01 | -0.02 -0.03 0.00 | 0.00 0.00 | -2.40 -2.40", "N9 | 0.92 0.22 2.81 | 0.00 0.01 0.12 | 0.09 0.00 | -2.32 -2.39", "N10 | 0.92 0.22 -2.81 | 0.00 0.01 -0.12 | 0.09 0.00 | -2.32 -2.39", "N11 | 3.41 0.51 -1.45 | -0.01 -0.01 -0.01 | 0.01 0.00 | -2.39 -2.40"]}, "curves_in_HSE06": {"columns": "x | Q in u½Å | the cell's energy in eV above its own minimum, of Al_Si–Hf_Si(0) | of Al_Si–Hf_Si(-1). Brackets mark a point that the curve leaves out, as one charge's electrons are changing their state there or before it, and a dash one that wasn't obtained.", "points": ["-2.30 | -2.88 | 2.591 | 6.002", "-1.68 | -2.10 | 1.395 | 4.072", "-1.10 | -1.37 | 0.599 | 2.561", "-0.54 | -0.67 | 0.144 | 1.412", "0.00 | 0.00 | 0.000 | 0.611", "0.25 | 0.31 | 0.031 | 0.347", "0.50 | 0.63 | 0.120 | 0.156", "0.75 | 0.94 | 0.262 | 0.039", "1.00 | 1.25 | (0.436) | 0.000", "1.47 | 1.84 | (0.655) | 0.145", "1.96 | 2.45 | – | 0.608", "2.44 | 3.05 | – | 1.409", "2.94 | 3.68 | – | 2.610"]}, "host_crystal": {"primitive_cell_Å": ["0.0000 0.0000 -2.9061", "3.8027 -6.5865 0.0000", "-7.6055 0.0000 0.0000"], "supercell_matrix": [[0, 2, 1], [0, 1, -1], [-4, -1, 0]], "nearest_image_Å": 13.2, "means_over_directions_in_r²SCAN": {"optical_permittivity": 4.02, "static_permittivity": 7.75, "mean_longitudinal_optical_phonon_meV": 130}, "masses_of_one_band_and_valley_in_HSE06": {"electron": {"density_of_states": 0.71, "harmonic_mean": 0.47}, "hole": {"density_of_states": 1.0, "harmonic_mean": 0.96}}}, "notes_on_the_results": {"notes_with_values_in_HSE06_unless_they_name_another_method": ["In the search for starts this pair at -1 lay above its separated parts at every Fermi level, so there it isn't bound, and would last only while they can't move."]}, "run_times": ["HSE06 relaxation and search for lower electronic states in our DFT code, 3 runs (168 atoms): 19 to 21 s each on one H100.", "HSE06 in our DFT code: both charges' relaxations, the points of both curves, and the searches for lower electronic states (168 atoms): 140 s on one H100.", "HSE06 relaxation of the perfect supercell, and band edges in the primitive cell, in our DFT code (168 atoms): 27 s on one H200.", "HSE06 electron–phonon couplings with the band edges in our DFT code (168 atoms): 105 s on one H100.", "DD-r²SCAN in our DFT code: both charges' relaxations, the points of both curves, and the searches for lower electronic states (168 atoms): 158 s on one H100.", "DD-r²SCAN relaxation of the perfect supercell, and band edges in the primitive cell, in our DFT code (168 atoms): 17 s on one H200.", "HISS in our DFT code: both charges' relaxations, the points of both curves, and the searches for lower electronic states (168 atoms): 213 s on one H100.", "HISS relaxation of the perfect supercell, and band edges in the primitive cell, in our DFT code (168 atoms): 37 s on one H200.", "r²SCAN in our DFT code: both charges' relaxations, the points of both curves, and the searches for lower electronic states (168 atoms): 692 s on 32 vCPUs (AMD EPYC 9755).", "r²SCAN relaxation of the perfect supercell, and band edges in the primitive cell, in our DFT code (168 atoms): 12 s on 32 vCPUs (AMD EPYC)."]}